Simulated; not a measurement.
{"formula": "Sc2GeP", "space_group": "R-3m", "property": "relaxed structure and formation energy", "method": {"name": "r²SCAN", "program": "dft", "known_error": "On compounds other than oxides and halides in our tests, it missed measured formation enthalpies by 0.06 eV per atom and volumes by 1.6% on average. Its competing phases and elements may have used any of our builds. Put on one zero, their energies agreed within 0.13 meV per atom in nine of ten, but about one magnetic run in fifty ended in another state."}, "notes": ["A learned potential took the relaxation's first steps, and DFT finished it. No distortion of lower symmetry was looked for, except any that an order of spins or orbitals brings, so the crystal may be unstable against one.", "The hull is built from a list of measured and predicted phases of these elements, in the same method. Most of those were relaxed by a learned potential and then loosely by DFT, which in a few left the potential's cell as it was.", "In our tests the cohesive energies of 22 transition metals missed by 0.4 eV per atom on average, and a compound carries its elements' errors in proportion.", "The states at the Fermi level are averaged over about 0.1 eV."], "structure": {"cell": {"a": 3.683, "c": 20.203}, "sites": [["Sc", "6c", 0, 0, 0.2424], ["Ge", "3a", 0, 0, 0], ["P", "3b", 0, 0, 0.5]], "relaxed_in": "r²SCAN", "before_relaxation": {"source": "a calculated one from the Alexandria database", "space_group": "R-3m", "cell": {"a": 3.669, "c": 20.385}, "sites": [["Sc", "6c", 0, 0, 0.2418], ["Ge", "3a", 0, 0, 0], ["P", "3b", 0, 0, 0.5]]}}, "values": {"formation_energy_eV_per_atom": -1.185, "energy_above_hull_meV_per_atom": 108, "cohesive_energy_eV_per_atom": 5.02, "band_gap_eV": 0.0, "states_at_fermi_level_per_eV_per_atom": 0.35, "unenhanced_sommerfeld_coefficient_mJ_per_K2_per_mol_of_atoms": 0.82, "density_g_per_cm3": 4.06, "volume_Å3_per_atom": 19.77, "magnetic_order": "none", "dimensions_of_bonding": 3, "is_polar": false, "nearest_neighbours_Å": {"Sc–P": 2.62, "Sc–Ge": 2.81}, "neighbours": {"Sc": "3 P at 2.62 Å, 3 Ge at 2.81 Å and 9 Sc (6 at 3.68 and 3 at 3.73 Å)", "Ge": "6 Sc at 2.81 Å [octahedron, angles 82 to 98°]", "P": "6 Sc at 2.62 Å [PSc₆ octahedron]"}, "shortest_distances_of_other_pairs_Å": {"Ge–Ge": 3.68}, "lowest_mixture_of_other_formulas": [{"formula": "ScGe", "space_group": "Cmcm", "share_of_atoms": 0.5, "formation_energy_eV_per_atom": -0.895, "structure_is_from": "the Materials Project"}, {"formula": "ScP", "space_group": "Fm-3m", "share_of_atoms": 0.5, "formation_energy_eV_per_atom": -1.693, "structure_is_from": "the Materials Project"}], "energy_above_that_mixture_meV_per_atom": 108}, "notes_on_the_results": {"notes": ["Through its 3 P, Sc shares edges with 3 Sc, and corners with 9 Sc (Sc–P–Sc 89 to 180°). That count leaves out Ge.", "The formation energy is relative to hcp Sc (ferromagnetic in r²SCAN, unlike the real metal; the moments lower that metal by about 40 meV per Sc atom), diamond Ge and black P (measured enthalpies usually start from red P or else from white P, which lies higher).", "Another structure of this formula, one from Alexandria in space group Cmcm, lies 103 meV per atom below the crystal. That structure has a formation energy of −1.289 eV per atom and 19.0 Å³ per atom, and is listed with 8 atoms in its primitive cell. On its own mesh of k-points, that structure's gap is zero in r²SCAN.", "No lower state came from starting with parallel or opposed spins."]}, "run_times": {"relaxation_and_ground_state": ["The learned potential PET-MAD, first guess at the structure, which DFT may not use (4 atoms): 16 s on 4 vCPUs (Intel Xeon).", "r²SCAN single point, 8 runs: from 4 s (4 atoms, 400 k-points, light settings) to 27 s (8 atoms, 200 k-points, spin-polarised, light settings) on 4 vCPUs, summing to 99 s.", "r²SCAN relaxation (4 atoms, 500 k-points, 5 steps): 15 s on 4 vCPUs (Intel Xeon).", "r²SCAN relaxation (4 atoms, 2,916 k-points, 5 steps): 21 s on 16 vCPUs (Intel Xeon).", "r²SCAN single point with band energies (4 atoms, 578 k-points, bands at 300 k-points): 15 s on 4 vCPUs (Intel Xeon).", "Together these used 15 vCPU-minutes."]}}